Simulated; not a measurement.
{"formula": "NiCu2Sn4", "space_group": "C2/m", "property": "Bader charges", "method": {"name": "r²SCAN, with Bader's analysis of the density", "program": "our DFT code", "known_error": "In our tests on over 100 crystals, our DFT code's and VASP's mean charges of an element differed by 0.01 e in the median, and by about 0.3 e at most, in perchlorates, where our DFT code's match a calculation with all the electrons."}, "notes": ["A Bader charge is not an oxidation state: in a salt it's usually smaller, and in an alloy it also counts how the atoms share the space.", "Our own script averages the atoms' charges, and gives any maximum of the density on a bond between two like atoms of a non-metal or metalloid to those atoms.", "Electrons between the atoms, as in an electride, count as an atom's unless the density has a maximum there.", "The values leave out spin–orbit coupling.", "The remaining notes are on the crystal's structure and ground state.", "r²SCAN puts grey tin, the reference for Sn, about 0.1 eV per atom too far below white tin, the metal (against the real difference in Mehl et al., arXiv:2010.07168). So a metal's formation energy can be about 0.1 eV too high for each Sn atom, as our fit to measured intermetallics also finds, with a wide scatter. That changes its energy above the hull only where elemental Sn is a competing phase."], "values": {"mean_charges_e": {"Ni": -0.47, "Cu": -0.18, "Sn": 0.21}, "mean_basin_volumes_Å3": {"Ni": 14.7, "Cu": 14.0, "Sn": 22.4}}, "structure": {"cell": {"a": 12.363, "b": 4.137, "c": 5.373, "beta": 105.42}, "sites": [["Ni", "2a", 0, 0, 0], ["Cu", "4i", 0.2154, 0, 0.3483], ["Sn", "4i", 0.1711, 0, 0.8229], ["Sn", "4i", 0.4384, 0, 0.6994]], "relaxed_in": "r²SCAN", "starting_structure": "a calculated one from the Alexandria database"}, "ground_state": {"method": "r²SCAN", "program": "our DFT code", "energy_above_hull_meV_per_atom": 52, "magnetic_order": "none"}, "run_times": {"this_property": ["Our DFT code, r²SCAN single point with Bader charges (7 atoms, 720 k-points): 16 s on 16 vCPUs (AMD EPYC)."]}}